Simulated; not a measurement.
{"formula": "NaCeSeS", "space_group": "R3m", "property": "Bader charges", "method": {"name": "r²SCAN+rVV10, with Bader's analysis of the density", "program": "our DFT code", "known_error": "In our tests on over 100 crystals, our DFT code's and VASP's mean charges of an element differed by 0.01 e in the median, and by about 0.3 e at most, in perchlorates, where our DFT code's match a calculation with all the electrons."}, "notes": ["A Bader charge is not an oxidation state: in a salt it's usually smaller, and in an alloy it also counts how the atoms share the space.", "Our own script averages the atoms' charges, and gives any maximum of the density on a bond between two like atoms of a non-metal or metalloid to those atoms.", "The remaining notes are on the crystal's structure and ground state.", "r²SCAN leaves the 4f electron of trivalent Ce at the Fermi level, which can make an insulator a metal. A partly filled 4f shell has several states in r²SCAN, and a calculation can end in one that is up to 0.1 eV per atom above the lowest.", "r²SCAN+rVV10 can choose the wrong magnetic order, or give one to a crystal that really has none."], "caution": "The crystal's structure or ground state is in some doubt; see the notes after the results.", "values": {"mean_charges_e": {"Na": 0.86, "Ce": 1.84, "Se": -1.32, "S": -1.37}, "mean_basin_volumes_Å3": {"Na": 9.7, "Ce": 20.7, "Se": 38.4, "S": 34.8}}, "structure": {"cell": {"a": 4.226, "c": 20.095}, "sites": [["Na", "3a", 0, 0, 0], ["Ce", "3a", 0, 0, 0.4944], ["Se", "3a", 0, 0, 0.2455], ["S", "3a", 0, 0, 0.7531]], "relaxed_in": "r²SCAN+rVV10", "starting_structure": "a calculated one from the Alexandria database"}, "ground_state": {"method": "r²SCAN+rVV10", "program": "our DFT code", "energy_above_hull_meV_per_atom": 4, "magnetic_order": "ferromagnetic", "kind_of_order_is_decided_in_this_method": false}, "notes_on_the_results": {"notes": ["The remaining notes are on the crystal's structure and ground state.", "The magnetic order is undecided, since the lowest states are too close to rank with confidence.", "The gap depends on the order: in r²SCAN+rVV10 and on the same k-points, another state, with opposed spins and no net moment, has a gap that is 0.11 eV wider.", "Beside the open 4f shell of trivalent Ce, the gap in r²SCAN+rVV10 usually opens at the 4f levels, and one of this size was typically a third of HSE06's in our tests."]}, "run_times": {"this_property": ["Our DFT code, r²SCAN+rVV10 single point with Bader charges (4 atoms, 512 k-points, spin-polarised): 1.9 min on 4 vCPUs (Intel Xeon)."]}}